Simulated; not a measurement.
{"formula": "Cd2TeSe", "space_group": "P-4m2", "property": "large polarons", "method": {"name": "r²SCAN+rVV10, by Fröhlich's model and Feynman's solution of it, from the band masses, the Born charges and the vibrations at Γ, with the response to a field in r²SCAN", "program": "dft", "known_error": "In our tests on six simple semiconductors and halides, the electrons' coupling lay within 20% of the value that follows from measurements in five (listed by Devreese, arXiv:cond-mat/0004497) and was half of it in CuCl (whose measured phonon we took from memory), and holes, edges of d or f bands and compounds of Pb, Bi or Po weren't tested."}, "notes": ["Spin–orbit coupling is left out. Where an edge is made of the levels of Te or Se, other than s levels, it can change that carrier's mass severalfold, and the other values change with the mass.", "Masses are in electron masses, at the polar phonons' energy from each band edge, and α is the Fröhlich coupling. The model leaves out short-range forces, which can trap a carrier whatever its α.", "The remaining notes are on the crystal's structure and ground state.", "Without spin–orbit coupling, a narrow gap in r²SCAN+rVV10 of a compound of Sb, Te, Hg or Tl can be too wide as well as too narrow.", "With spin–orbit coupling a gap in r²SCAN+rVV10 is usually too narrow, so it needn't be nearer the real one than the gap without."], "caution": "Some of these results are doubtful; see the notes after them.", "values": {"electron_frohlich_coupling": 0.32, "electron_polaron_binding_meV": 7.4, "electron_polaron_mass_m_e": 0.096, "hole_frohlich_coupling": 0.757, "hole_polaron_binding_meV": 18, "hole_polaron_mass_m_e": 0.6, "mean_longitudinal_polar_phonon_meV": 23}, "structure": {"cell": {"a": 4.47, "c": 6.284}, "sites": [["Cd", "2g", 0, 0.5, 0.2679], ["Te", "1a", 0, 0, 0], ["Se", "1c", 0.5, 0.5, 0.5]], "relaxed_in": "r²SCAN+rVV10", "starting_structure": "a calculated one from the Materials Project"}, "ground_state": {"method": "r²SCAN+rVV10", "program": "dft", "energy_above_hull_meV_per_atom": 15, "magnetic_order": "none"}, "notes_on_the_results": {"notes": ["ε∞ is 7.11 and ε₀ is 10.4, and 1/ε∞ − 1/ε₀, as a mean over directions, is 0.0441. The longitudinal polar modes that screen most lie at about 22 meV.", "Electrons, at Γ: the conductivity mass is 0.091, and α uses ⟨√m⟩² = 0.089. Summed over the polar modes, α is 0.32, and with a mean phonon of 23 meV the length √(ħ/2mω) is 43.2 Å. The polaron is bound by 7.4 meV, and its mass is 0.096.", "Holes, at Γ: the conductivity mass is 0.51, and α uses ⟨√m⟩² = 0.50, over 2 bands. Summed over the polar modes, α is 0.76, and with a mean phonon of 23 meV the length √(ħ/2mω) is 18.2 Å. The polaron is bound by 17.6 meV, and its mass is 0.60. With the band's anisotropy, the coupling adds to the polaron's mass, to first order, as α = 0.91 would in a round band. By direction and band, the masses run from about 0.075 to 3.6 or more, so one mass stands for them only roughly.", "Each band within 0.12 eV of an edge is calculated out to 0.4 Å⁻¹ from it, and interpolated smoothly between the calculated directions. The conductivity mass is from the carriers' mean squared speed in those bands, by Boltzmann's weights. Their kT is set to two fifths of the phonons' energy, so that a parabolic band's current would be carried at that energy.", "For the coupling and the range of masses, a band is taken as a parabola in each direction, which understates α and the polaron's mass where it flattens further out. Where it doesn't reach the phonons' energy, the parabola is fitted where it comes nearest to that, and is rough. In the coupling, a split-off band counts by its Boltzmann factor at 300 K, or is left out if it's over 0.04 eV away and flat in some direction. A polaron's mass is the conductivity mass times the factor that Feynman's whole solution gives for the ellipsoid that best fits its band.", "With so narrow a calculated gap, ε∞ and a light band's mass can be far off, and the polarons' values with them."]}, "run_times": {"this_property": ["r²SCAN+rVV10 finite-difference Γ-point phonons with their ground state (4 atoms, 245 k-points): 49 s on 4 vCPUs (AMD EPYC 9R45).", "r²SCAN DFPT permittivity and Born charges with their ground state (4 atoms, 245 k-points, 1,296-point k-mesh for the density and further k-points of its own for the field's response): 49 s on 4 vCPUs (Intel Xeon 6975P-C).", "r²SCAN+rVV10 single point with band energies (4 atoms, 245 k-points, bands at 49 k-points): 8 s on 4 vCPUs (AMD EPYC).", "Together these used 7.1 vCPU-minutes."]}}